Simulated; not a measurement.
{"formula": "LaGaO3", "space_group": "Pnma", "property": "the elastic constants, and the bulk, shear and Young's moduli", "method": {"name": "small strains, starting from the crystal as relaxed in rev-vdW-DF2", "program": "VASP 6.6.1", "run_in": "rev-vdW-DF2", "as_run": ["VASP strained the relaxed crystal, in rev-vdW-DF2."], "in_general": "The cell is strained slightly along each independent direction, its atoms are relaxed, and the elastic constants are read from the stresses, in the ground state's own method and magnetic order. The moduli are Hill's means for a dense polycrystal at 0 K. They say how a perfect crystal gives at first, and nothing of when it yields or breaks. Our DFT code, VASP or ABINIT gives the forces and stresses, and our own scripts fit the constants to them. Outside our DFT code they also relax the atoms, and they correct VASP's stress for its cutoff."}, "notes": ["VASP strained the relaxed crystal, in rev-vdW-DF2."], "structure": {"cell": {"a": 5.535, "b": 7.827, "c": 5.538}, "sites": [["La", "4c", 0.0291, 0.25, 0.4936], ["Ga", "4a", 0, 0, 0], ["O", "4c", -0.0125, 0.25, 0.9265], ["O", "8d", 0.2179, 0.5395, 0.7186]], "relaxed_in": "rev-vdW-DF2", "starting_structure": "a measured one from the Crystallography Open Database"}, "values": {"bulk_modulus_in_GPa": 159, "shear_modulus_in_GPa": 80, "Young's_modulus_in_GPa": 205}, "notes_on_the_results": {"notes": ["Elastic constants in GPa (atoms relaxed under strains of about 1%, x along a and y in the plane of a and b): C₁₁ = 236, C₁₂ = 96.2, C₁₃ = 102, C₂₂ = 251, C₂₃ = 137, C₃₃ = 295, C₄₄ = 92.5, C₅₅ = 68.1, C₆₆ = 95.2.", "A polycrystal, by Hill's mean: bulk modulus 159 GPa, shear modulus 79.8 GPa, Young's modulus 205 GPa, Poisson's ratio 0.29."]}, "run_times": {"this_calculation": ["The learned potential PET-OMat, finite-difference Hessian to precondition DFT's relaxation, 7 runs (20 atoms): 8 to 11 s each on 4 vCPUs (AMD EPYC), summing to 69 s.", "VASP, rev-vdW-DF2 relaxation in a fixed cell for the elastic constants, 7 runs (20 atoms, 72 k-points): from 4.1 min (2 steps) to 12 min (4 steps) on 32 vCPUs, summing to 58 min.", "Together these used 31 vCPU-hours."]}}